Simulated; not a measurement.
{"formula": "TiFeAs", "space_group": "P4/nmm", "property": "magnetocrystalline anisotropy and orbital moments", "method": {"name": "r²SCAN with spin–orbit coupling, in the projected form, by second variation, summed by tetrahedra", "program": "dft", "known_error": "On 20 ferromagnetic metals in our tests, given their measured structures and orders, it had the measured easy direction for 16 and the anisotropy constant within a factor of two for 10, but another order can reverse its sign. r²SCAN has no unique form for spins that can tilt. On 60 random magnets with small cells, in the DFT code but with smearing, older PAW data and coarser k-meshes, the spin–orbit part in its multicollinear form, which we trust less, differed from the projected form's by a median of 21%, and had the other sign for 6. In the projected form, second variation came within 10% of self-consistent runs for 56 of the 58 of those that had both."}, "notes": ["These values belong to the calculated collinear order, which may well not be the real one, and another order would have others.", "The anisotropy is for 0 K, and includes the dipolar energy. We haven't tested the orbital moments against measurements.", "The remaining notes are on the crystal's structure and ground state.", "r²SCAN puts the magnetic metals Cr, Fe and Co too low in energy beside many of their compounds, so one that has been made can seem unstable, most of all where that element is among its competing phases.", "In square sheets of Fe in tetrahedra, r²SCAN gives moments that are too large, and often a gap. Real crystals with such sheets are mostly metals, with smaller moments or, as in FeSe and LiFeAs, no magnetic order.", "r²SCAN can give a metal moments that are too large, or that the real one lacks, and can choose the wrong order."], "structure": {"origin_choice": 2, "cell": {"a": 3.603, "c": 6.619}, "sites": [["Ti", "2c", 0.25, 0.25, 0.348], ["Fe", "2a", 0.75, 0.25, 0], ["As", "2c", 0.25, 0.25, 0.7379]], "relaxed_in": "r²SCAN", "starting_structure": "a calculated one from the Alexandria database"}, "values": {"anisotropy_constant_MJ_per_m3": -1.2, "anisotropy_energy_meV_per_magnetic_atom": -0.32, "easy_plane_at_right_angles_to": "c", "direction_is_clear_of_the_k_point_error": true, "orbital_moments_μB": {"spins along c": {"Ti": -0.005, "Fe": 0.054}, "spins along a": {"Ti": -0.012, "Fe": 0.055}}}, "ground_state": {"method": "r²SCAN", "program": "dft", "energy_above_hull_meV_per_atom": 26, "magnetic_order": "antiferromagnetic"}, "notes_on_the_results": {"notes": ["In the calculated order, spins are parallel out to 5.70 Å, and opposed in all of the Fe–Fe pairs at 6.62 Å and in all at 7.09 Å. The real crystal's pattern can be another.", "Spin–orbit coupling is added to the collinear state by second variation. In r²SCAN the spin moments within atomic spheres are Ti ±0.46, Fe ±2.63 μB. The magnetic atoms are taken to be those of Fe.", "The spins lie in the plane at right angles to c. Along c they cost 0.322 meV per magnetic atom more, so K = −1.20 MJ/m³, to within about 0.01 from the k-points and how they are summed.", "In meV per magnetic atom, the energy along a less that along c is made of −0.184 from spin–orbit coupling in second variation with smearing, −0.002 from removing the smearing and −0.136 from the dipolar fields between the atoms (without a sample's shape). Half the change in each element's spin–orbit energy is Ti −0.017, Fe −0.116, As −0.047. That splits what two elements cause together equally between them, and would add up to the first part if second order were exact.", "Orbital moments are means over a site's atoms, projected on orthogonalised (Löwdin) atomic orbitals, in second variation, and positive where parallel to the atom's spin.", "The dipolar part is summed over the spin density of the run without spin–orbit coupling. It leaves out each atom's field on itself, taking an atom to be all the points that lie nearest to it. With touching spheres as the atoms, it would be −0.135 meV per magnetic atom, in place of −0.136.", "In its projected form, r²SCAN sees the spin density only along the direction that is being tested, so a tilt of the spins away from that direction has no exchange field.", "The finest k-mesh has 1,600 points. The directions' energies are summed on it by tetrahedra, which have no smearing but converge more slowly with the k-mesh. The density, the spin and orbital moments and the elements' shares have a Gaussian smearing of 0.1 eV. The PAW data and the cutoff, of 561 eV, are the defaults of the DFT code."]}, "run_times": {"this_property": ["r²SCAN single point (12 atoms, 200 k-points, spin-polarised): 19 s on 4 vCPUs (Intel Xeon).", "NumPy and SciPy, dipolar sum over the spin density: 6 s on 4 vCPUs (Intel Xeon).", "r²SCAN single point with force-theorem magnetic anisotropy, continued from the converged state (12 atoms, 200 k-points, 1,600-point k-mesh for the non-self-consistent bands, spin-polarised): 4.4 min on 4 vCPUs (Intel Xeon).", "Together these used 19 vCPU-minutes."]}}